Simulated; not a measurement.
{"formula": "Sr2Pt4ZnSi3", "space_group": "P-4m2", "property": "electric field gradients and quadrupole couplings", "method": {"name": "r²SCAN", "program": "dft", "known_error": "These runs use's own PAW data, which differ from the ground state's."}, "notes": ["The gradients are for atoms at rest. Vzz is the tensor's principal value of largest size. A coupling is the size of eQVzz/h, for the isotope's tabulated quadrupole moment Q (Stone, IAEA, INDC(NDS)-0833, 2021). A site's number counts its element's sites in the structure's order.", "Spin–orbit coupling is left out, which can move the gradients at and beside Pt. In our tests it moved some heavy elements' by next to nothing, and Bi's in Bi₂Se₃ by over half."], "caution": "Some of these results are doubtful; see the notes after them.", "structure": {"cell": {"a": 4.348, "c": 9.829}, "sites": [["Sr", "2g", 0, 0.5, 0.2534], ["Pt", "1a", 0, 0, 0], ["Pt", "1b", 0.5, 0.5, 0], ["Pt", "2g", 0, 0.5, 0.6309], ["Zn", "1c", 0.5, 0.5, 0.5], ["Si", "1d", 0, 0, 0.5], ["Si", "2g", 0, 0.5, 0.8769]], "relaxed_in": "r²SCAN", "starting_structure": "a calculated one from the Alexandria database"}, "values": {"sites": {"Sr": {"Vzz_1e21_V_per_m2": -1.87, "asymmetry": 0.9, "isotope": "87Sr", "quadrupole_coupling_size_MHz": 13.8, "highest_NQR_line_MHz": 2.14}, "Pt1": {"Vzz_1e21_V_per_m2": 12.0, "asymmetry": 0.0, "Vzz_axis": "along c"}, "Pt2": {"Vzz_1e21_V_per_m2": 10.8, "asymmetry": 0.0, "Vzz_axis": "along c"}, "Pt3": {"Vzz_1e21_V_per_m2": 23.4, "asymmetry": 0.35, "Vzz_axis": "at right angles to c"}, "Zn": {"Vzz_1e21_V_per_m2": 3.87, "asymmetry": 0.0, "isotope": "67Zn", "quadrupole_coupling_size_MHz": 11.4, "highest_NQR_line_MHz": 3.42}, "Si1": {"Vzz_1e21_V_per_m2": -1.56, "asymmetry": 0.0}, "Si2": {"Vzz_1e21_V_per_m2": -1.19, "asymmetry": 0.22}}}, "ground_state": {"method": "r²SCAN", "program": "dft", "energy_above_hull_meV_per_atom": 13, "magnetic_order": "none"}, "notes_on_the_results": {"notes": ["By Löwdin's projections in the DFT code, Pt1's d orbitals hold 9.01 electrons, and dxy + dx²−y² − (dxz + dyz)/2 − dz² is −0.08, with z along the axis of Vzz; Pt2's d orbitals hold 9.01 electrons, and dxy + dx²−y² − (dxz + dyz)/2 − dz² is −0.06, with z along the axis of Vzz; Pt3's d orbitals hold 9.09 electrons, and dxy + dx²−y² − (dxz + dyz)/2 − dz² is −0.10, with z along the axis of Vzz. These counts move charge from anions to cations, so they compare only between sites with like neighbours, and to about 0.03 electron. A positive imbalance makes Vzz more positive, but uneven p orbitals, which aren't counted, often outweigh it.", "The gradient at Pt1, Pt2 and Pt3 is what is left of large parts that cancel.", "At Sr, Zn, Si1 and Si2, a coarser mesh of k-points may change the gradient by up to a quarter, or by 0.04 × 10²¹ V/m² where it is small.", "We haven't compared a gradient at Pt1, Pt2 and Pt3 with measurement, so the known error doesn't cover it.", "Where the asymmetry is near 1, Vzz's sign and axis say little."]}, "run_times": {"this_property": ["r²SCAN single point with electric field gradients (10 atoms, 2,250 k-points): 3.1 min on 4 vCPUs (Intel Xeon).", "r²SCAN single point with electric field gradients on a coarser k-mesh as a check (10 atoms, 1,024 k-points): 45 s on 4 vCPUs (Intel Xeon).", "r²SCAN single point (10 atoms, 486 k-points): 30 s on 4 vCPUs (AMD EPYC).", "Together these used 18 vCPU-minutes."]}}